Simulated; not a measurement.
{"formula": "SnO2", "space_group": "P4_2/mnm", "property": "sound speeds, the Debye temperature, and rough estimates of the thermal conductivity", "method": {"name": "Christoffel's equation for sound, starting from the crystal as relaxed in r²SCAN+D3", "program": "dft", "run_in": "r²SCAN+D3", "by_quantity": ["Debye temperature, longitudinal speed of sound, transverse speed of sound: r²SCAN+D3, from the elastic constants"], "in_general": "The elastic constants, from strained cells in the ground state's own method, give the speeds and the Debye temperature. Cahill's model gives the conductivity of a glass, and Slack's formula a rough one for the crystal, with no scattering calculated and the anharmonicity guessed from Poisson's ratio. In our test on 51 measured crystals, with r²SCAN's elastic constants, Slack's was typically off by a factor of 2.6, either way. The ground state's own program gives the stresses. Our own scripts fit the elastic constants to them, and apply the published formulas."}, "values": {"longitudinal_sound_speed_of_a_polycrystal_in_km/s": 7.03, "shear_sound_speed_of_a_polycrystal_in_km/s": 3.78, "Debye_mean_of_the_sound_speeds_in_km/s": 4.11, "highest_sound_speed_in_any_direction_in_km/s": 7.99, "lowest_sound_speed_in_any_direction_in_km/s": 2.37, "acoustic_impedance_of_a_polycrystal_in_MRayl": 48.9, "Debye_temperature_from_the_elastic_constants_in_K": 534, "least_lattice_thermal_conductivity_at_300_K_by_Cahill's_model_in_W/(m_K)": 1.25, "lattice_thermal_conductivity_at_300_K_by_Slack's_formula_in_W/(m_K)": 17.8}, "structure": {"cell": {"a": 4.747, "c": 3.196}, "sites": [["Sn", "2a", 0, 0, 0], ["O", "4f", 0.3058, 0.3058, 0]], "relaxed_in": "r²SCAN+D3", "starting_structure": "a measured one from the Crystallography Open Database"}, "notes_on_the_results": {"notes": ["Sound, from the elastic constants by the DFT code's r²SCAN+D3: in a polycrystal 7.03 km/s lengthwise and 3.78 in shear, from a bulk modulus of 212 GPa, a shear modulus of 99.1 GPa and a density of 6.95 g/cm³. Its acoustic impedance is 48.9 MRayl.", "The three waves' speeds in km/s are 6.10, 5.49 and 3.81 along a; 7.99, 3.81 and 3.81 along c. Over all directions they range from 2.37 to 7.99.", "Debye temperature: 534 K, from a mean speed of 4.11 km/s, which is over the single crystal's directions and weights the slowest waves most.", "Cahill's model gives 1.25 W/(m K) at 300 K for the conductivity that its lattice would have as a glass, which is roughly the least that it could have.", "Slack's formula gives 18 W/(m K) at 300 K, for 6 atoms in the primitive cell and a Grüneisen parameter of 1.76, which is only guessed from Poisson's ratio, 0.30. No scattering of phonons was calculated."]}, "run_times": {"this_calculation": ["r²SCAN+D3 relaxation in a fixed cell for the elastic constants, 4 runs (6 atoms, 250 k-points): from 9 s (3 steps) to 49 s (4 steps) on 4 vCPUs (Intel Xeon), summing to 87 s."]}}